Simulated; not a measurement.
{"formula": "CaRhSn5", "space_group": "P4/mmm", "property": "optical response and colour of a metal", "method": {"name": "r²SCAN", "program": "dft", "known_error": "In our tests on 21 metals, its reflectance near 633 nm missed the measured one by 4 percentage points in the median, but by 19 to 28 in copper, TiN and AuAl₂, and in an earlier test by 38 in VN."}, "notes": ["The spectrum is that of independent particles, without local fields or spin–orbit coupling. The free electrons' damping isn't calculated, but taken as 0.1 eV. The transitions between bands are smeared by 0.1 eV, and their lifetimes, which would smooth peaks and dips, are left out.", "A reflectance is a flat surface's at normal incidence, and the colour is that of its mirror reflection in daylight. They and ε are means over polarisations. The film is free-standing and has that mean ε, and the sunlight is AM1.5G. The sphere is far smaller than the wavelength, and a value for a range is a mean over photon energy. The dip is the lowest clear local minimum from 390 to 750 nm, and its place is only rough.", "The lowest plasmon is taken as the first energy at which ε₁ rises through zero with an ε₂ under 2, or under 5 if that zero is sharp. The strongest peak of energy loss can lie far higher. Over 8 eV ε₁ often grazes zero, so the plasmon can be many eV wide, and another zero could have counted. Its energy hasn't been tested against measurement.", "The remaining notes are on the crystal's structure and ground state.", "r²SCAN puts grey tin, the reference for Sn, about 0.1 eV per atom too far below white tin, the metal (against the real difference in Mehl et al., arXiv:2010.07168). So a metal's formation energy can be about 0.1 eV too high for each Sn atom, as our fit to measured intermetallics also finds, with a wide scatter. That changes its energy above the hull only where elemental Sn is a competing phase."], "values": {"unscreened_plasma_energy_of_free_electrons_eV": 4.38, "least_unscreened_plasma_energy_over_polarisations_eV": 4.18, "polarisation_of_plasmon_and_onset": "none, as they are those of the mean ε", "lowest_plasmon_eV": 13.86, "interband_onset_eV": null, "reflectance_percent": {"450 nm": 63, "550 nm": 63, "633 nm": 64, "650 nm": 65}, "permittivity_at_633_nm": {"ε1": -8.2, "ε2": 26}, "dip_in_reflectance": {"wavelength_nm": 390, "reflectance_percent": 57}, "interband_ε2": {"0.5 eV": 72, "0.75 eV": 73, "1 eV": 56, "1.25 eV": 42, "1.5 eV": 36, "2 eV": 26, "3 eV": 14, "5 eV": 5.3}, "plasmonic_quality_−ε1/ε2_at_633_nm": 0.31, "colour_CIELAB": {"L*": 84, "a*": -1, "b*": 0, "C*": 1}, "sunlight_absorbed_by_an_opaque_piece_percent": 33, "daylight_through_a_10_nm_film_percent": 16, "width_of_hyperbolic_range_eV": 0.0, "absorption_of_a_small_sphere_in_water_um2_per_um3": {"400 to 700 nm": 13, "700 to 1350 nm": 3.5}, "mean_interband_ε2_from_800_to_2500_nm": 55}, "structure": {"cell": {"a": 4.672, "c": 7.791}, "sites": [["Ca", "1a", 0, 0, 0], ["Rh", "1b", 0, 0, 0.5], ["Sn", "1c", 0.5, 0.5, 0], ["Sn", "4i", 0, 0.5, 0.3053]], "relaxed_in": "r²SCAN", "starting_structure": "a calculated one from the Alexandria database"}, "ground_state": {"method": "r²SCAN", "program": "dft", "energy_above_hull_meV_per_atom": 79, "magnetic_order": "none"}, "notes_on_the_results": {"notes": ["The free electrons' plasma energy is 4.38 eV (4.5 across c and 4.2 along c). With the transitions between bands, the lowest plasmon lies at 13.86 eV, where the mean ε₁ rises through zero and ε₂, with the free electrons' part, is 0.46.", "The mean ε₂ of the transitions between bands is already over 1 at 0.3 eV, the lowest energy that is looked at, so no onset is given. A clear window, in which it stays under 1 just above the plasmon, is looked for only where the plasmon lies under 5 eV.", "The absorption of a small sphere of it in water has no strong, clear peak between 0.5 and 5 eV, but rises to 90 μm² per μm³ by 5 eV. The sphere's plasmon needs ε₁ near −3.5 and a small ε₂.", "From 0.58 eV to 0.93 eV, ε₁ is negative for one polarisation and positive for another. But to count as hyperbolic it has to be larger in size than ε₂ in both, and no such range is 0.05 eV wide. Within that stretch it comes nearest at 0.74 eV, where ε is −11 + 79i across c and 11 + 74i along c."]}, "run_times": {"this_property": ["r²SCAN single point with independent-particle optics (7 atoms, 384 k-points, 192-point k-mesh for the optics, 107 bands, k·p interpolation between the k-points): 2.4 min on 4 vCPUs (Intel Xeon)."]}}